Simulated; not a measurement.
{"formula": "ZrNbO4", "space_group": "C2/m", "property": "effective masses", "method": {"name": "r²SCAN without spin–orbit coupling or phonons, as the bare bands' conductivity masses, averaged over each edge's carriers at 300 K", "program": "The DFT code and BoltzTraP2 26.3.1"}, "notes": ["A carrier's mass is the harmonic mean over directions.", "The distance to the next band is the least at one k-point, among the states within 0.1 eV of the edge.", "Coordinates of k are in the reciprocal axes of the conventional cell."], "caution": "Some of these results are doubtful; see the notes after them.", "structure": {"cell": {"a": 13.451, "b": 3.884, "c": 6.87, "beta": 110.43}, "sites": [["Zr", "4i", 0.1924, 0, 0.2674], ["Nb", "4i", 0.0924, 0, 0.6643], ["O", "4i", 0.0561, 0, 0.334], ["O", "4i", 0.1416, 0, 0.9729], ["O", "4i", 0.2578, 0, 0.6501], ["O", "4i", 0.3732, 0, 0.3351]], "relaxed_in": "r²SCAN", "starting_structure": "a calculated one from the Open Quantum Materials Database"}, "values": {"electron_mass_mₑ": 1.5, "electron_masses_by_direction_mₑ": {"along b": 0.86, "at 14° from the normal to the ab plane": 1.7, "at 14° from a": 3.3}, "electron_density_of_states_mass_mₑ": 1.6, "effective_density_of_conduction_states_at_300_K_per_cm3": 5.1e+19, "conduction_bottom_at": "Γ", "distance_to_the_next_conduction_band_eV": 1.02, "hole_mass_mₑ": 2.6, "hole_masses_by_direction_mₑ": {"along c": 1.0, "normal to the bc plane": 7.6, "along b": 24}, "hole_density_of_states_mass_mₑ": 7.0, "effective_density_of_valence_states_at_300_K_per_cm3": 4.7e+20, "valence_top_at": "near k = (1, 0.31, −0.5)", "distance_to_the_next_valence_band_eV": 2.94}, "ground_state": {"method": "r²SCAN", "program": "dft", "energy_above_hull_meV_per_atom": 110, "magnetic_order": "none"}, "notes_on_the_results": {"notes": ["The gap of these bands, 0.30 eV, is well under HSE06's with spin–orbit coupling, 1.11, so their edges may be other states than the real ones, or have other shapes.", "The remaining notes are on the crystal's structure and ground state.", "Another structure of this formula, one from the Materials Project in space group C2/c, lies 30 meV per atom below the crystal.", "In r²SCAN, a gap as narrow as this crystal's is often half the real one, or less."], "on_the_method": {"known_error": "These bands' gap is far from HSE06's, which our tests don't cover, and a light band's mass can then be off by a factor of two or more."}}, "run_times": {"this_property": ["r²SCAN single point with band energies, 5 runs (12 atoms, 144 k-points): from 8 s (bands at 95 k-points) to 11 s (bands at 320 k-points) on 16 vCPUs (AMD EPYC), summing to 47 s.", "r²SCAN single point with band energies (12 atoms, 144 k-points, bands at 1 k-point): 12 s on 4 vCPUs (AMD EPYC).", "BoltzTraP2, band interpolation and Boltzmann transport (12 atoms, 2 bands, 608 irreducible k-points): 8 s on 4 vCPUs (AMD EPYC).", "Together these used 14 vCPU-minutes."]}}